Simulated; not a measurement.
{"material": "amorphous Al₆₀Hf₄₀ oxynitride with 30% N", "family": "amorphous high-κ oxides", "design": {"base": "Al", "second": "Hf", "second_percent": 40, "third": null, "third_percent": 0, "fourth": null, "fourth_percent": 0, "nitrogen": 30}, "nominal_atomic_percent": {"Al": 24.21, "Hf": 16.14, "N": 17.89, "O": 41.75}, "method": "One cell of this glass, which learned potentials quenched from the melt and DFT then relaxed. One cell's values scatter about the glass's. Springs kept the hot anions from pairing. So fast a quench leaves more disorder than a real glass has, and the composition may really crystallise or unmix. VASP then calculated the cells in r²SCAN+rVV10 at one k-point, without spin. A cell counts as relaxed if no force is over 0.15 eV/Å. A learned potential proposes how the ions follow a strain or a field, and directions in which it slides are pinned. That can leave one cell's modulus a fifth too high. The moduli are Voigt's averages, an upper bound. Neighbours are counted within 1.32 times the cation's usual distance to its three nearest anions, and their means are over the cations. The mean bond length averages each kind of bond's median. The formation energy is from the elements' crystals and molecules, whose runs had their own cutoff and k-meshes, with no correction. The electrons' responses are plain r²SCAN's. The spectrum is of independent electrons on a finer mesh, with the empty bands raised by HSE06's shift. Tauc's line is fitted where α is 30,000 to 200,000 per cm, and no gap is given where it ends well below the cells' lowest transitions. The index is at 633 nm, from ε∞ in a finite field, with that spectrum's dispersion.", "check_against_measurements": {"summary": "Against measurements on dense films and bulk glasses of oxides and oxynitrides, this method's mean error, and its root-mean-square error in a change, were: density 1% low and 5% (45 cases); Young's modulus 18% low and 21% (29 cases); index 1% high and 3% (34 cases); dielectric constant κ 3% low and 37% (76 cases); Tauc gap 13% low and 23% (31 cases, and 1 with no value). Over amorphous materials of all sorts, they were 1% high and 2% for 50 bond lengths, and 1% high and 13% for 53 coordination numbers. No formation energy or thermal conductivity was compared.", "properties": {"density": {"bar": "met", "least_change_taken_as_resolved": "12%"}, "Young's modulus": {"bar": "missed, with an error in a change of 21% (23% among films), against a bar of 11% and 64% for predicting no change", "least_change_taken_as_resolved": "26%"}, "refractive index": {"bar": "missed, with an error in a change of 4.1% among films, against a bar of 3.5% and 19% for predicting no change", "least_change_taken_as_resolved": "7%"}, "dielectric constant κ": {"bar": "missed, with an error in a change of 37% (45% among films), against a bar of 15% and 90% for predicting no change", "least_change_taken_as_resolved": "57%"}, "Tauc gap": {"bar": "missed, with an error in a change of 23%, against a bar of 9% and 39% for predicting no change", "least_change_taken_as_resolved": "26%"}, "mean bond length": {"bar": "missed, with an error in a change of 2.7% among films, against a bar of 2% and 22% for predicting no change", "least_change_taken_as_resolved": "4%"}, "mean coordination number": {"bar": "missed, with an error in a change of 13% (15% among films), against a bar of 10% and 69% for predicting no change", "least_change_taken_as_resolved": "17%"}}}, "atoms_in_the_cell": {"Al": 26, "Hf": 16, "N": 18, "O": 44}, "density_g_per_cm3": 6.235, "youngs_modulus_gpa": 185.316, "mean_coordination": 4.976, "mean_bond_length_angstrom": 1.966, "formation_energy_ev_per_atom": -2.805, "bulk_modulus_gpa": 147.83, "shear_modulus_gpa": 71.768, "failures": [], "structure_from_the_learned_potential": {"cubic_cell_side_angstrom": 10.639, "positions_angstrom": {"Al": [[1.795, 6.767, 0.218], [3.788, 8.824, 0.975], [4.946, 6.257, 10.067], [0.026, 3.108, 4.358], [2.961, 7.338, 3.77], [8.504, 4.118, 1.625], [4.409, 9.948, 4.522], [1.141, 3.561, 0.52], [1.528, 10.279, 0.201], [6.63, 8.464, 9.79], [6.75, 1.22, 1.409], [0.751, 5.556, 2.715], [5.675, 3.786, 0.399], [10.618, 7.988, 4.064], [6.719, 0.768, 8.881], [3.731, 1.393, 6.215], [9.236, 2.403, 9.645], [1.488, 8.272, 6.938], [3.507, 4.5, 1.607], [7.479, 5.151, 9.302], [3.935, 7.083, 6.084], [8.866, 10.082, 0.016], [4.827, 9.214, 7.366], [8.699, 1.055, 4.534], [0.624, 5.481, 5.915], [1.421, 0.234, 4.891]], "Hf": [[5.799, 6.345, 2.843], [3.427, 1.721, 2.506], [5.891, 2.996, 3.947], [3.212, 4.402, 5.066], [5.303, 3.561, 7.554], [9.848, 7.444, 8.688], [9.58, 9.761, 6.468], [1.531, 2.224, 7.945], [8.987, 7.099, 1.152], [2.291, 5.222, 8.167], [10.346, 1.463, 2.063], [7.597, 9.398, 2.969], [7.194, 6.718, 6.77], [3.823, 1.482, 10.012], [8.571, 5.218, 4.227], [8.421, 2.918, 6.92]], "N": [[3.954, 3.011, 0.572], [0.015, 1.275, 4.224], [1.711, 3.911, 6.608], [3.081, 0.536, 4.158], [9.587, 5.601, 2.457], [1.518, 2.202, 1.703], [5.695, 4.52, 9.361], [5.507, 1.496, 2.696], [0.659, 9.165, 5.364], [8.474, 8.391, 10.074], [10.451, 10.535, 0.741], [0.853, 6.533, 7.58], [5.037, 5.462, 1.157], [1.792, 5.183, 1.271], [3.778, 2.194, 8.074], [3.759, 3.683, 3.234], [6.95, 4.631, 3.107], [4.597, 2.949, 5.621]], "O": [[1.138, 4.491, 4.112], [3.143, 6.281, 9.737], [3.339, 10.598, 0.933], [5.519, 7.791, 6.588], [8.215, 3.569, 8.893], [5.816, 9.368, 3.696], [3.513, 8.5, 4.928], [4.051, 5.417, 7.01], [2.24, 6.442, 5.412], [6.386, 6.861, 8.988], [10.095, 6.561, 5.028], [8.471, 9.881, 4.76], [1.953, 0.906, 6.48], [3.22, 8.339, 7.431], [1.305, 7.226, 3.1], [6.086, 9.744, 8.563], [6.646, 1.974, 7.618], [10.193, 2.321, 8.176], [8.474, 8.274, 7.148], [5.051, 8.181, 10.575], [5.801, 1.151, 10.32], [1.901, 0.774, 9.513], [3.906, 7.748, 2.341], [8.259, 0.817, 2.755], [1.559, 3.774, 9.441], [0.235, 9.128, 8.004], [0.05, 6.875, 10.491], [7.154, 7.571, 1.986], [7.607, 2.419, 4.983], [4.737, 10.548, 6.235], [9.016, 1.008, 6.446], [9.423, 3.215, 3.039], [7.01, 4.605, 6.606], [9.494, 8.407, 2.741], [8.395, 0.794, 9.538], [8.08, 5.404, 0.328], [9.74, 4.057, 5.645], [4.383, 6.155, 4.411], [9.925, 3.094, 0.489], [7.306, 10.154, 0.986], [8.622, 5.97, 8.153], [2.131, 8.529, 0.308], [7.237, 2.928, 0.938], [7.376, 6.74, 4.777]]}}, "structure_relaxed_by_dft": {"cubic_cell_side_angstrom": 10.633, "positions_angstrom": {"Al": [[1.791, 6.767, 0.225], [3.786, 8.816, 0.976], [4.942, 6.253, 10.06], [0.037, 3.098, 4.387], [2.951, 7.319, 3.769], [8.471, 4.131, 1.636], [4.4, 9.925, 4.5], [1.144, 3.567, 0.508], [1.523, 10.274, 0.194], [6.622, 8.46, 9.777], [6.738, 1.218, 1.403], [0.744, 5.539, 2.714], [5.674, 3.795, 0.396], [10.599, 7.967, 4.071], [6.715, 0.77, 8.875], [3.755, 1.401, 6.274], [9.213, 2.412, 9.659], [1.481, 8.298, 6.952], [3.516, 4.497, 1.61], [7.464, 5.168, 9.292], [3.932, 7.072, 6.08], [8.86, 10.08, 0.024], [4.825, 9.211, 7.353], [8.698, 1.076, 4.527], [0.626, 5.482, 5.917], [1.423, 0.21, 4.882]], "Hf": [[5.799, 6.376, 2.843], [3.419, 1.703, 2.505], [5.877, 2.995, 3.943], [3.204, 4.399, 5.057], [5.319, 3.577, 7.544], [9.84, 7.445, 8.672], [9.565, 9.778, 6.468], [1.525, 2.218, 7.939], [8.984, 7.096, 1.144], [2.292, 5.231, 8.16], [10.342, 1.489, 2.062], [7.598, 9.399, 2.971], [7.195, 6.728, 6.758], [3.821, 1.477, 10.017], [8.569, 5.173, 4.223], [8.431, 2.929, 6.935]], "N": [[3.969, 3.006, 0.583], [0.02, 1.27, 4.226], [1.709, 3.913, 6.612], [3.045, 0.464, 4.085], [9.578, 5.592, 2.442], [1.532, 2.198, 1.673], [5.677, 4.53, 9.353], [5.513, 1.473, 2.718], [0.648, 9.146, 5.372], [8.471, 8.392, 10.062], [10.444, 10.537, 0.753], [0.858, 6.555, 7.564], [5.04, 5.464, 1.159], [1.796, 5.178, 1.267], [3.788, 2.177, 8.076], [3.771, 3.67, 3.237], [6.95, 4.626, 3.07], [4.59, 2.938, 5.627]], "O": [[1.142, 4.473, 4.109], [3.133, 6.284, 9.732], [3.338, 10.59, 0.926], [5.514, 7.786, 6.579], [8.205, 3.584, 8.893], [5.815, 9.302, 3.709], [3.507, 8.478, 4.929], [4.052, 5.411, 7.009], [2.251, 6.407, 5.398], [6.389, 6.861, 8.969], [10.083, 6.53, 5.016], [8.46, 9.899, 4.764], [1.974, 0.915, 6.454], [3.215, 8.349, 7.434], [1.295, 7.211, 3.106], [6.079, 9.743, 8.549], [6.649, 1.978, 7.619], [10.188, 2.324, 8.197], [8.476, 8.272, 7.136], [5.042, 8.176, 10.561], [5.792, 1.134, 10.316], [1.899, 0.775, 9.498], [3.895, 7.725, 2.336], [8.257, 0.826, 2.754], [1.573, 3.774, 9.426], [0.229, 9.147, 8.01], [0.051, 6.874, 10.477], [7.151, 7.579, 1.97], [7.617, 2.458, 4.977], [4.732, 10.539, 6.212], [9.026, 1.038, 6.437], [9.418, 3.22, 3.069], [6.999, 4.603, 6.603], [9.472, 8.394, 2.758], [8.384, 0.8, 9.542], [8.066, 5.412, 0.325], [9.754, 4.047, 5.674], [4.398, 6.134, 4.407], [9.916, 3.103, 0.503], [7.305, 10.152, 0.994], [8.618, 5.965, 8.14], [2.128, 8.528, 0.313], [7.238, 2.917, 0.917], [7.371, 6.716, 4.762]]}}, "run_times": ["melt and quench on the learned potential PET-MAD-S 1.6 (with VASP's single points, to correct its pressure), 6 runs (97 to 104 atoms): 5,313 to 10,399 s each on 4 vCPUs (AMD EPYC).", "r²SCAN+rVV10 relaxation in VASP, 6 runs (97 to 104 atoms): 210 to 437 s each on 16 vCPUs (AMD EPYC, Intel Xeon).", "r²SCAN response to a field in VASP, 4 runs (97 to 99 atoms): 1,182 to 1,620 s each on 16 vCPUs (AMD EPYC).", "r²SCAN+rVV10 force constants in VASP, 4 runs (97 to 99 atoms): 464 to 865 s each on 16 vCPUs (AMD EPYC, Intel Xeon).", "r²SCAN+rVV10 elastic constants in VASP, 6 runs (97 to 104 atoms): 791 to 1,166 s each on 16 vCPUs (AMD EPYC).", "HSE06 levels in VASP, 4 runs (97 to 99 atoms): 97 to 250 s each on 16 vCPUs (AMD EPYC, Intel Xeon).", "r²SCAN optical spectrum in VASP, 4 runs (97 to 99 atoms): 517 to 623 s each on 16 vCPUs (AMD EPYC, Intel Xeon)."]}